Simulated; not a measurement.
{"series": "Responses to fields and strains: AlN with n Ca on cation sites and n Ti on cation sites, in a cell of 48 formula units, as a film at 0% strain", "what_changes": "the number n", "about": "These values are gathered from the members' own records, and the series may have further members that aren't given here. A pair of members is compared in the methods that have both. The methods disagree on it if two put it in opposite orders, each by more than any stated margin, and it's otherwise too close to tell if one is within that margin. Signs are counted likewise. A percentage is null where the mean size is within the margin. Agreement between methods doesn't show that they're right.", "quantities": [{"quantity": "the wurtzite phase's static permittivity along c", "methods_and_checks": ["DFT, for one domain at 0 K, from structures that the learned potential PET-MAD proposed. Each functional has its own relaxations. Against measurements, the static permittivity of stress-free cells in r²SCAN+rVV10 had errors of −35 to +15% (9 values) in AlN and its alloys."], "members": [{"member": "n = 0 (Al48N48)", "r²SCAN+rVV10": 9.15, "r²SCAN": 9.17, "PBEsol": 9.8, "LDA": 9.53}, {"member": "n = 4 (Al40Ca4Ti4N48)", "r²SCAN+rVV10": 11.31, "r²SCAN": 11.37, "PBEsol": 12.18, "LDA": 11.88}, {"member": "n = 8 (Al32Ca8Ti8N48)", "r²SCAN+rVV10": 12.68, "r²SCAN": 12.95, "PBEsol": 13.55, "LDA": 13.15}], "agreement": {"margin": 0.05, "all methods": {"on_each_member's_sign": {"agree": 3, "disagree": 0}, "on_each_pair's_order": {"agree": 3, "disagree": 0}}, "r²SCAN against r²SCAN+rVV10": {"on_each_member's_sign": {"agree": 3, "disagree": 0}, "on_each_pair's_order": {"agree": 3, "disagree": 0}, "mean_difference": 0.117, "mean_absolute_difference_as_percent_of_the_mean_size": 1.1, "mean_absolute_difference_in_changes_between_members_as_percent_of_their_mean_size": 7.1}, "PBEsol against r²SCAN+rVV10": {"on_each_member's_sign": {"agree": 3, "disagree": 0}, "on_each_pair's_order": {"agree": 3, "disagree": 0}, "mean_difference": 0.797, "mean_absolute_difference_as_percent_of_the_mean_size": 7.2, "mean_absolute_difference_in_changes_between_members_as_percent_of_their_mean_size": 6.2}, "LDA against r²SCAN+rVV10": {"on_each_member's_sign": {"agree": 3, "disagree": 0}, "on_each_pair's_order": {"agree": 3, "disagree": 0}, "mean_difference": 0.473, "mean_absolute_difference_as_percent_of_the_mean_size": 4.3, "mean_absolute_difference_in_changes_between_members_as_percent_of_their_mean_size": 5.4}}}, {"quantity": "the wurtzite phase's e33, in C/m²", "methods_and_checks": ["DFT, for one domain at 0 K, from structures that the learned potential PET-MAD proposed. Each functional has its own relaxations. Against measurements, the constants e of stress-free cells in r²SCAN+rVV10 had errors of −13 to +24% (14 values) in AlN and its alloys."], "members": [{"member": "n = 0 (Al48N48)", "r²SCAN+rVV10": 1.51, "r²SCAN": 1.47, "PBEsol": 1.59, "LDA": 1.65}, {"member": "n = 4 (Al40Ca4Ti4N48)", "r²SCAN+rVV10": 1.67, "r²SCAN": 1.62, "PBEsol": 1.78, "LDA": 1.87}, {"member": "n = 8 (Al32Ca8Ti8N48)", "r²SCAN+rVV10": 1.49, "r²SCAN": 1.37, "PBEsol": 1.62, "LDA": 1.75}], "agreement": {"margin": 0.015, "all methods": {"on_each_member's_sign": {"agree": 3, "disagree": 0}, "on_each_pair's_order": {"agree": 2, "disagree": 1}}, "r²SCAN against r²SCAN+rVV10": {"on_each_member's_sign": {"agree": 3, "disagree": 0}, "on_each_pair's_order": {"agree": 3, "disagree": 0}, "mean_difference": -0.07, "mean_absolute_difference_as_percent_of_the_mean_size": 4.5, "mean_absolute_difference_in_changes_between_members_as_percent_of_their_mean_size": 44.4}, "PBEsol against r²SCAN+rVV10": {"on_each_member's_sign": {"agree": 3, "disagree": 0}, "on_each_pair's_order": {"agree": 2, "disagree": 1}, "mean_difference": 0.107, "mean_absolute_difference_as_percent_of_the_mean_size": 6.9, "mean_absolute_difference_in_changes_between_members_as_percent_of_their_mean_size": 27.8}, "LDA against r²SCAN+rVV10": {"on_each_member's_sign": {"agree": 3, "disagree": 0}, "on_each_pair's_order": {"agree": 2, "disagree": 1}, "mean_difference": 0.2, "mean_absolute_difference_as_percent_of_the_mean_size": 12.8, "mean_absolute_difference_in_changes_between_members_as_percent_of_their_mean_size": 66.7}}}, {"quantity": "the wurtzite phase's d33 with its plane clamped, in pm/V", "methods_and_checks": ["DFT, for one domain at 0 K, from structures that the learned potential PET-MAD proposed. Each functional has its own relaxations. Against measurements, the constants d of stress-free cells in r²SCAN+rVV10 had errors of −22 to +28% (9 values) in AlN and its alloys."], "members": [{"member": "n = 0 (Al48N48)", "r²SCAN+rVV10": 3.93, "r²SCAN": 3.82, "PBEsol": 4.48, "LDA": 4.44}, {"member": "n = 4 (Al40Ca4Ti4N48)", "r²SCAN+rVV10": 5.62, "r²SCAN": 5.45, "PBEsol": 6.57, "LDA": 6.59}, {"member": "n = 8 (Al32Ca8Ti8N48)", "r²SCAN+rVV10": 6.12, "r²SCAN": 5.67, "PBEsol": 7.28, "LDA": 7.59}], "agreement": {"margin": 0.05, "all methods": {"on_each_member's_sign": {"agree": 3, "disagree": 0}, "on_each_pair's_order": {"agree": 3, "disagree": 0}}, "r²SCAN against r²SCAN+rVV10": {"on_each_member's_sign": {"agree": 3, "disagree": 0}, "on_each_pair's_order": {"agree": 3, "disagree": 0}, "mean_difference": -0.243, "mean_absolute_difference_as_percent_of_the_mean_size": 4.7, "mean_absolute_difference_in_changes_between_members_as_percent_of_their_mean_size": 15.5}, "PBEsol against r²SCAN+rVV10": {"on_each_member's_sign": {"agree": 3, "disagree": 0}, "on_each_pair's_order": {"agree": 3, "disagree": 0}, "mean_difference": 0.887, "mean_absolute_difference_as_percent_of_the_mean_size": 17.0, "mean_absolute_difference_in_changes_between_members_as_percent_of_their_mean_size": 27.9}, "LDA against r²SCAN+rVV10": {"on_each_member's_sign": {"agree": 3, "disagree": 0}, "on_each_pair's_order": {"agree": 3, "disagree": 0}, "mean_difference": 0.983, "mean_absolute_difference_as_percent_of_the_mean_size": 18.8, "mean_absolute_difference_in_changes_between_members_as_percent_of_their_mean_size": 43.8}}}, {"quantity": "the wurtzite phase's thickness coupling kt², in %", "methods_and_checks": ["DFT, for one domain at 0 K, from structures that the learned potential PET-MAD proposed. Each functional has its own relaxations. Against measurements, the coupling of stress-free cells in r²SCAN+rVV10 had errors of −4 to +94% (7 values) in AlN and its alloys."], "members": [{"member": "n = 0 (Al48N48)", "r²SCAN+rVV10": 6.8, "r²SCAN": 6.5, "PBEsol": 7.6, "LDA": 8.0}, {"member": "n = 4 (Al40Ca4Ti4N48)", "r²SCAN+rVV10": 8.6, "r²SCAN": 8.1, "PBEsol": 9.8, "LDA": 10.5}, {"member": "n = 8 (Al32Ca8Ti8N48)", "r²SCAN+rVV10": 7.5, "r²SCAN": 6.4, "PBEsol": 8.9, "LDA": 10.2}], "agreement": {"margin": 0.15, "all methods": {"on_each_member's_sign": {"agree": 3, "disagree": 0}, "on_each_pair's_order": {"agree": 2, "disagree": 0, "too_close_to_tell": 1}}, "r²SCAN against r²SCAN+rVV10": {"on_each_member's_sign": {"agree": 3, "disagree": 0}, "on_each_pair's_order": {"agree": 2, "disagree": 0, "too_close_to_tell": 1}, "mean_difference": -0.633, "mean_absolute_difference_as_percent_of_the_mean_size": 8.3, "mean_absolute_difference_in_changes_between_members_as_percent_of_their_mean_size": 44.4}, "PBEsol against r²SCAN+rVV10": {"on_each_member's_sign": {"agree": 3, "disagree": 0}, "on_each_pair's_order": {"agree": 3, "disagree": 0}, "mean_difference": 1.13, "mean_absolute_difference_as_percent_of_the_mean_size": 14.8, "mean_absolute_difference_in_changes_between_members_as_percent_of_their_mean_size": 33.3}, "LDA against r²SCAN+rVV10": {"on_each_member's_sign": {"agree": 3, "disagree": 0}, "on_each_pair's_order": {"agree": 3, "disagree": 0}, "mean_difference": 1.93, "mean_absolute_difference_as_percent_of_the_mean_size": 25.3, "mean_absolute_difference_in_changes_between_members_as_percent_of_their_mean_size": 83.3}}}, {"quantity": "the wurtzite phase's C33, in GPa", "methods_and_checks": ["DFT, for one domain at 0 K, from structures that the learned potential PET-MAD proposed. Each functional has its own relaxations. Against measurements, the stiffness of stress-free cells in r²SCAN+rVV10 had errors of −16 to +14% (19 values) in AlN and its alloys."], "members": [{"member": "n = 0 (Al48N48)", "r²SCAN+rVV10": 384.0, "r²SCAN": 384.0, "PBEsol": 354.0, "LDA": 371.0}, {"member": "n = 4 (Al40Ca4Ti4N48)", "r²SCAN+rVV10": 298.0, "r²SCAN": 298.0, "PBEsol": 272.0, "LDA": 283.0}, {"member": "n = 8 (Al32Ca8Ti8N48)", "r²SCAN+rVV10": 243.0, "r²SCAN": 242.0, "PBEsol": 222.0, "LDA": 230.0}], "agreement": {"margin": 1.5, "all methods": {"on_each_member's_sign": {"agree": 3, "disagree": 0}, "on_each_pair's_order": {"agree": 3, "disagree": 0}}, "r²SCAN against r²SCAN+rVV10": {"on_each_member's_sign": {"agree": 3, "disagree": 0}, "on_each_pair's_order": {"agree": 3, "disagree": 0}, "mean_difference": -0.333, "mean_absolute_difference_as_percent_of_the_mean_size": 0.1, "mean_absolute_difference_in_changes_between_members_as_percent_of_their_mean_size": 0.7}, "PBEsol against r²SCAN+rVV10": {"on_each_member's_sign": {"agree": 3, "disagree": 0}, "on_each_pair's_order": {"agree": 3, "disagree": 0}, "mean_difference": -25.7, "mean_absolute_difference_as_percent_of_the_mean_size": 8.3, "mean_absolute_difference_in_changes_between_members_as_percent_of_their_mean_size": 6.4}, "LDA against r²SCAN+rVV10": {"on_each_member's_sign": {"agree": 3, "disagree": 0}, "on_each_pair's_order": {"agree": 3, "disagree": 0}, "mean_difference": -13.7, "mean_absolute_difference_as_percent_of_the_mean_size": 4.4, "mean_absolute_difference_in_changes_between_members_as_percent_of_their_mean_size": 1.4}}}]}